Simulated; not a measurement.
{"formula": "(H3O)Sc(H5O2)F5·2H2O", "space_group": "Pc", "property": "refractive index and optical absorption", "method": {"name": "r²SCAN+rVV10 by independent particles, moved to HSE06's gap, without excitons, local fields, phonons or spin–orbit coupling", "program": "dft", "known_error": "In our tests on 54 crystals with direct gaps over 1.2 eV, it missed the refractive index measured below the gap by 3% on average, while Abbe numbers were about a quarter too high, and absorption near the edge was often only half the measured."}, "notes": ["Local fields would lower the index and the absorption most for light polarised perpendicular to its chains.", "The onsets share the error of HSE06's gap. In our tests on 19 crystals other than halides to which it gave over 6 eV, HSE06 missed the measured gap, mostly an edge of absorption, by 0.65 eV on average, and was usually too narrow.", "The remaining notes are on the crystal's structure and ground state.", "The gap in r²SCAN+rVV10 is typically 20 to 30% too narrow, by our tests."], "values": {"refractive_index_at_long_wavelengths": 1.41, "electronic_permittivity": 2.0, "refractive_index_at_589_nm": 1.42, "refractive_index_at_589_nm_by_polarisation": {"along b": 1.41, "nearly perpendicular to the bc plane": 1.42, "at 8° from c": 1.43}, "birefringence_at_long_wavelengths": 0.024, "birefringence_at_589_nm": 0.025, "abbe_number": 93, "onset_of_direct_absorption_at_1_per_μm_eV": 8.75, "onset_above_band_gap_eV": 0.46, "onset_of_direct_absorption_at_10_per_μm_eV": 9.43, "direct_absorption_at_589_nm_per_μm": 0, "efficiency_of_an_ideal_solar_cell_0.5_μm_thick_by_direct_absorption_percent": 0.0}, "structure": {"cell": {"a": 7.83, "b": 4.033, "c": 13.546, "beta": 107.16}, "sites": [["Sc", "2a", -0.0005, 0.0027, -0.0011], ["O", "2a", 0.1466, 0.3973, 0.7797], ["O", "2a", 0.4656, 0.3278, 0.168], ["O", "2a", 0.4969, 0.3541, 0.5068], ["O", "2a", 0.5252, 0.3259, 0.8246], ["O", "2a", 0.8453, 0.3969, 0.217], ["H", "2a", 0.1711, 0.2458, 0.7282], ["H", "2a", 0.1707, 0.2644, 0.8438], ["H", "2a", 0.3486, 0.2081, 0.1551], ["H", "2a", 0.3939, 0.2055, 0.4799], ["H", "2a", 0.4731, 0.4569, 0.1049], ["H", "2a", 0.4919, 0.4778, 0.2364], ["H", "2a", 0.5178, 0.4363, 0.8876], ["H", "2a", 0.6031, 0.2114, 0.5283], ["H", "2a", 0.6411, 0.2127, 0.8404], ["H", "2a", 0.8262, 0.2586, 0.1537], ["H", "2a", 0.8281, 0.2436, 0.271], ["H", "2a", 0.9908, 0.4999, 0.2469], ["F", "2a", 0.1811, 0.0068, 0.1398], ["F", "2a", 0.2074, 0.0237, 0.9415], ["F", "2a", 0.7951, 0.0179, 0.0599], ["F", "2a", 0.8259, 0.0024, 0.8575], ["F", "2a", 1.0004, 0.4952, 0.501]], "relaxed_in": "r²SCAN+rVV10", "starting_structure": "a guess, made by putting other elements into another crystal's structure, and relaxing or resizing it with learned potentials"}, "ground_state": {"method": "r²SCAN+rVV10", "program": "dft", "energy_above_hull_meV_per_atom": 0, "magnetic_order": "none"}, "notes_on_the_results": {"notes": ["Every transition is moved up by 1.67 eV, which makes the least direct gap 8.35 eV, as in HSE06. The band gap in HSE06 is 8.29 eV, and without phonons nothing is absorbed between the two.", "The transition across r²SCAN+rVV10's least direct gap, at Γ, is forbidden or nearly so: its Kane energy 2|p|²/m is under 0.01 eV. The first transition at that point whose mean Kane energy is 1 eV or more lies 1.14 eV higher.", "Direct absorption that is under 1 per μm, but can still matter in a thick piece, begins at the least direct gap of 8.35 eV.", "Some polarisation reaches 1 per μm at 8.66 eV, and at 8.78 eV all of them do, a spread of 0.12 eV. The first polarisation lies at 6° from a and the last nearly perpendicular to the bc plane, 5° apart.", "Up to 15 eV, the mean ε₂, smoothed by 0.1 eV, has peaks of 1.7 at 9.9 eV and 2.1 at 12.5 eV."]}, "run_times": {"this_property": ["HSE06 single point with band energies (46 atoms, 18 k-points, bands at 8 k-points): 33 s on 16 vCPUs (Intel Xeon).", "r²SCAN+rVV10 single point with independent-particle optics (46 atoms, 48 k-points, 24-point k-mesh for the optics, 215 bands, k·p interpolation between the k-points): 34 s on 16 vCPUs (Intel Xeon).", "r²SCAN+rVV10 single point with independent-particle optics (46 atoms, 48 k-points, 1 k-point for the optics, 92 empty bands): 27 s on 16 vCPUs (Intel Xeon).", "Together these used 25 vCPU-minutes."]}}